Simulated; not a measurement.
{"step": "Ir(chd)* + O* → Ir* + cyclo[CH(O)CHCH2CH2CHCH]*", "abbreviations": {"chd": "1,3-cyclohexadiene, C6H8"}, "face": "Ir(111)", "about": "Part of a network of reactions for the thermal atomic layer deposition of Ir on itself. The slab was cut from the crystal at rev-vdW-DF2's lattice (a = 3.859 Å), and is 11.1 Å thick, with its lowest 67% of atoms held. In rev-vdW-DF2's tests of this slab with Cl, CO and an adatom, a finer k-mesh than the energies' moved an energy of adsorption by up to 0.02 eV (1.0%), a wider cell (where the site was the same) by 0.05 eV (2.3%), and more held layers by 0.06 eV (2.9%), where the percentages are of those energies' mean size.", "method": "Plane-wave PAW DFT in our DFT code. rev-vdW-DF2 made the structures and vibrations, from starts that learned potentials proposed, and r²SCAN+rVV10, optB88-vdW and RPBE are single points on those structures. optB88-vdW is close kin to rev-vdW-DF2, so their agreement shows little, and RPBE has no dispersion, so it binds large fragments too weakly. A star marks what is adsorbed. Each fragment is alone in its cell on a clean face, where a film that grows is crowded and rough. Energies are electronic, with no zero-point energy unless they say so. The slab is Ir96, with its lowest 64 atoms held, in a cell of 1.03 nm² by 30 Å, with a dipole correction. Its k-mesh is 2×2 shifted for structures and 3×3 shifted for energies, which are extrapolated from a Gaussian smearing of 0.2 eV. Each energy had a search for lower electronic states. rev-vdW-DF2's also tested for a magnet, and the other methods have spin only where it found one. Wavenumbers are with the slab held still, so by the reduced mass the stretch of a bond to one of its atoms is too low, by up to about half where that atom is much the lighter. Reactants and products are each at their lowest found, and apart, from runs that aren't among those timed here. Atoms count as bonded within 1.22 times the sum of their covalent radii plus 0.1 Å, and hollows of different stacking aren't told apart.", "search": "The learned potential PET-MAD began 64 scans, and refined the lowest. Another learned potential climbed from 32 copies of the lowest tops. DFT tried 1 of the lowest paths, and a lower one may exist. Moves between sites and conformers are taken to be faster than the step. One calculator jumped between all these structures, which is the likely cause of any warning on its trajectory's energy.", "known_errors": ["Against 15 barriers of small molecules on Ru, Rh, Ir and NiAl, derived from measurements (three are those of functionals that match molecular beams, one of them RPBE), the mean absolute error was 0.41 eV (46% of the mean size) in rev-vdW-DF2, 0.50 (55%) in r²SCAN+rVV10, 0.35 (39%) in optB88-vdW and 0.16 (18%) in RPBE. On average rev-vdW-DF2 put the 7 from the gas 0.56 eV (77%) too low, the 5 splittings on the surface 0.29 eV (31%) too low and the 3 recombinations 0.28 eV (22%) too high. In rev-vdW-DF2, 29 differences between them of over 0.2 eV (0.87 on average) were 58% off, and 86% had the right sign. So rev-vdW-DF2 missed our pass mark (0.2 eV and 25%, with differences under 50% off and 85% right in sign). RPBE met it. Trends between faces are barely tested. No measured case had a halogen, a precursor or a large ligand, or was on Mo or a silicide.", "In all 26 whole reactions that were checked against tabulated enthalpies (of metal halides, carbonyls and RuO₄), all four methods put the way from the gaseous precursor to the film too far uphill, by a mean 1.6 to 1.9 eV a molecule (47% to 57% of the mean size). Their spread doesn't show this error, and how it's shared among the steps is unknown.", "A random 162 steps were searched again on PET-MAD alone, about three times as hard and from another seed. In rev-vdW-DF2 its top was over 0.1 eV lower (about 14% of a typical barrier) in 24, and that much higher in 11. Only 10 of the lower ones were converged saddles that lead to the products, and those were at most 0.5 eV lower.", "As a test of the program alone, VASP made r²SCAN+rVV10 single points on the same structures for 1099 steps of smaller fragments without spin. Its barriers differed from our DFT code's by a mean 0.004 eV (0.6% of their mean size), and by at most 0.03."], "outcome": "The top is a saddle that was converged on DFT's forces, with a negative curvature along its mode. DFT relaxations from its two sides gave the structures before and after it. Those could stop at 0.05 eV/Å, so either may be a shelf and no true minimum. It's the highest point of a path of several stages, not all of which DFT followed.", "top_above_the_reactants_eV": {"rev-vdW-DF2": 2.19, "r²SCAN+rVV10": 2.28, "optB88-vdW": 2.18, "RPBE": 3.03, "range": "0.85 eV, 35% of their mean size (0.10 eV without RPBE)"}, "reaction_energy_eV": {"rev-vdW-DF2": 1.05, "r²SCAN+rVV10": 1.02, "optB88-vdW": 1.08, "RPBE": 1.81, "range": "0.79 eV, 64% of their mean size (0.06 eV without RPBE)", "signs": "agree"}, "rates": {"about": "By transition-state theory, at kT/h over the highest in free energy of the top and the two sides, with no tunnelling, diffusion or count of equivalent paths. Where two fragments meet, a constant is per site, and is to be multiplied by both coverages. The adsorbate's atoms vibrate harmonically on a rigid slab, with imaginary modes and those under 50 cm⁻¹ raised to that, which understates the entropy of what is loosely bound.", "°C": [200, 300, 400], "forward": {"rev-vdW-DF2_zero_point_change_to_the_top_eV": -0.08, "rev-vdW-DF2_prefactor_over_the_top_at_300_°C_per_s": "2.1e+11", "log10_rate_constant_per_s": {"rev-vdW-DF2": [-11.1, -7.2, -4.4], "r²SCAN+rVV10": [-12.1, -8.0, -5.1], "optB88-vdW": [-11.1, -7.2, -4.4], "RPBE": [-20.1, -14.6, -10.8], "range": [9.0, 7.4, 6.4], "range_without_RPBE": [1.0, 0.8, 0.7]}}, "backward": {"rev-vdW-DF2_zero_point_change_to_the_top_eV": -0.08, "rev-vdW-DF2_prefactor_over_the_top_at_300_°C_per_s": "1.4e+13", "log10_rate_constant_per_s": {"rev-vdW-DF2": [1.7, 3.8, 5.3], "r²SCAN+rVV10": [0.5, 2.8, 4.4], "optB88-vdW": [2.2, 4.1, 5.6], "RPBE": [0.9, 3.1, 4.6], "range": [1.7, 1.3, 1.2], "range_without_RPBE": [1.7, 1.3, 1.2]}}}, "in_rev-vdW-DF2": {"apart": {"Ir(chd)*": "Ir to 3 Ir", "O*": "O to 3 Ir", "Ir*": "Ir to 3 Ir", "cyclo[CH(O)CHCH2CH2CHCH]*": "O to 1 Ir; C to 1 Ir (×3)"}, "along_the_path": {"before": {"eV_against_the_top_on_the_structures_mesh": -0.8, "parting_Ir1–C4_Å": 2.08, "forming_C2–O16_Å": 2.74, "bonded": "Ir to 3 Ir; C to 1 Ir (×3); O to 3 Ir"}, "top": {"eV_against_the_top_on_the_structures_mesh": 0.0, "parting_Ir1–C4_Å": 2.08, "forming_C2–O16_Å": 2.0, "bonded": "Ir to 3 Ir; C to 1 Ir (×2); O to 3 Ir"}, "after": {"eV_against_the_top_on_the_structures_mesh": -0.62, "parting_Ir1–C4_Å": 2.05, "forming_C2–O16_Å": 1.45, "bonded": "Ir to 3 Ir; C to 1 Ir (×2); O to 2 Ir"}}, "at_the_top": {"bonds_to_the_slab_Å": {"Ir1–Ir(s)": [2.44, 2.52, 2.71], "C6–Ir(s)": [2.15], "C14–Ir(s)": [2.18], "O16–Ir(s)": [2.05, 2.1, 2.32]}, "own_bonds_Å": {"Ir1–C4": 2.08, "C2–C4": 1.47, "C4–C6": 1.54, "C6–C8": 1.54, "C8–C11": 1.54, "C2–C14": 1.48, "C11–C14": 1.55}, "bader_charge_e": -0.75, "bader_charges_e": {"Ir1": 0.07, "C2": 0.09, "C4": -0.13, "C6": -0.09, "C8": 0.03, "C11": 0.04, "C14": -0.09, "O16": -0.78}, "work_function_eV": {"clean": 5.75, "with_it": 4.47}, "d_band_centre_of_the_bonded_atoms_when_clean_eV": -2.13, "largest_move_of_a_slab_atom_Å": 0.14, "wavenumbers_cm-1": "396i 71 91 96 151 167 190 235 260 296 348 374 429 452 507 545 565 758 782 801 827 857 886 924 966 1001 1014 1066 1079 1092 1129 1172 1211 1237 1245 1291 1316 1323 1410 1428 2694 2880 2900 2935 2948 2954 2966 3037", "structure_Å": "Ir1 0.00 0.00 1.98; C2 -2.69 1.32 2.74; H3 -2.42 2.05 3.50; C4 -1.94 0.06 2.74; H5 -1.51 -0.11 3.77; C6 -2.75 -1.16 2.27; H7 -2.19 -2.07 2.51; C8 -4.08 -1.18 3.05; H9 -4.72 -1.99 2.65; H10 -3.85 -1.47 4.09; C11 -4.82 0.17 3.05; H12 -5.84 0.07 2.65; H13 -4.94 0.52 4.10; C14 -4.09 1.29 2.27; H15 -4.58 2.25 2.48; O16 -1.80 2.55 1.45; Ir(s) -1.56 1.04 0.02; Ir(s) -0.24 -1.41 0.01; Ir(s) 1.20 1.12 0.07; Ir(s) -2.97 -1.33 0.14; Ir(s) -4.32 1.05 0.12; Ir(s) -2.98 3.44 0.03; Ir(s) -0.19 3.45 0.03"}}, "run_times": ["a search for a fragment's poses with the learned potential PET-MAD (111 atoms): 308 s on 16 vCPUs (AMD EPYC).", "a search for a step's saddles with the learned potential PET-MAD (112 atoms): 5,876 s on 16 vCPUs (AMD EPYC).", "rev-vdW-DF2 search for a saddle and its ends in our DFT code, with the learned potential PET-MAD choosing the steps (112 atoms): 1,073 s on 16 vCPUs (AMD EPYC).", "rev-vdW-DF2 relaxation of a slab in our DFT code (96 atoms): 58 s on 16 vCPUs (AMD EPYC).", "rev-vdW-DF2 single point on a slab in our DFT code, with a search for lower electronic states, 3 runs (96 to 112 atoms): 37 to 610 s each on 16 vCPUs (AMD EPYC).", "r²SCAN+rVV10 single point on a slab in our DFT code, with a search for lower electronic states, 2 runs (96 to 112 atoms): 276 to 411 s each on 16 vCPUs (AMD EPYC).", "optB88-vdW single point on a slab in our DFT code, with a search for lower electronic states, 2 runs (96 to 112 atoms): 70 to 107 s each on 16 vCPUs (AMD EPYC).", "RPBE single point on a slab in our DFT code, with a search for lower electronic states, 2 runs (96 to 112 atoms): 52 to 103 s each on 16 vCPUs (AMD EPYC).", "searches for saddles and their ends with a learned potential, and not DFT (112 atoms): 20 s on one shared H100.", "rev-vdW-DF2 force constants of an adsorbate by finite differences in our DFT code, 3 runs (112 atoms): 1,068 to 1,265 s each on 16 vCPUs (AMD EPYC)."]}